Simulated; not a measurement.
{"formula": "CaScCu4", "space_group": "F-43m", "property": "orbital make-up of the electronic states", "method": {"name": "r²SCAN, with Löwdin's projections of the states", "program": "our DFT code", "known_error": "In our tests on 61 crystals, our DFT code and VASP agreed within 0.05 eV on a centre and 1 point on a share nine times in ten, but another choice of orbitals often changes a share by 10 to 60% of itself, and typically moves a centre by 0.1 eV, or by 0.3 for an early metal's d and 0.7 for a metal's p."}, "notes": ["Our DFT code projects the states on free atoms' orbitals, made orthogonal by Löwdin's method, and our own script averages over energy, so counts and shares are approximate.", "A shell's centre is the mean energy of the middle 80% of its filled states, over all its element's atoms, and its marks are the means around their 10% and 90% points. Its count includes its share of the bonds, so a formally empty shell has one too.", "Energies are from the Fermi level, and states are counted down to −12 eV, or −17 for Sc 3d. A shell may have gaps between its marks, so its centre is a mean and needn't be a level. Weight in a distant band can pull a mark far out, and the centre too.", "Densities of states are of both spins, and are converged to about 5%, except beside narrow peaks and in dips. Those at the Fermi level are averaged over about 0.1 eV, so beside a steep edge they take in its tail.", "The rest of the states lies in shells that aren't named, such as most elements' outer s, or in no orbital, as between the atoms. Most metals' empty p shells aren't projected on, so their neighbours' counts and shares take in part of that weight.", "The empty d shell of Ca is projected on for the shares, and not for the counts.", "The d shells of Ca and Sc are wide enough to take in part of the neighbours' states, so their weight in the filled states and at the Fermi level can be too high."], "values": {"filled_shells": {"Sc 3d": {"electrons_per_atom": 1.9, "centre_eV": -1.8, "lower_mark_eV": -4.5, "upper_mark_eV": -0.2}, "Cu 3d": {"electrons_per_atom": 9.8, "centre_eV": -3.17, "lower_mark_eV": -4.1, "upper_mark_eV": -2.2}}, "states_at_the_fermi_level_per_eV_per_atom": 0.59, "mean_states_per_eV_per_atom_in_ranges_from_the_fermi_level": {"−1.5 to 0 eV": 0.47, "−0.3 to 0 eV": 0.66, "0 to 0.3 eV": 0.75, "0 to 1.5 eV": 0.98}, "shares_at_the_fermi_level_percent": {"Sc 3d": 34, "Cu 3d": 14, "Ca 3d": 14, "the rest": 37}, "states_at_the_fermi_level_per_eV_per_atom_of_its_element": {"Ca 3d": 0.49, "Sc 3d": 1.21, "Cu 3d": 0.13}}, "structure": {"cell": {"a": 7.242}, "sites": [["Ca", "4a", 0, 0, 0], ["Sc", "4c", 0.25, 0.25, 0.25], ["Cu", "16e", 0.6244, 0.6244, 0.6244]], "relaxed_in": "r²SCAN", "starting_structure": "a calculated one from the Alexandria database"}, "ground_state": {"method": "r²SCAN", "program": "our DFT code", "energy_above_hull_meV_per_atom": 97, "magnetic_order": "none"}, "notes_on_the_results": {"notes": ["Within 1.5 eV of the Fermi level the density of states, per eV and atom and averaged over about 0.1 eV, is highest (2.48) at +1.25 eV. It stays above half of that from +1.07 to +1.38 eV. Within 1.5 eV of the Fermi level it is lowest (0.29) at −0.95 eV."]}, "run_times": {"this_property": ["Our DFT code, r²SCAN single point with density of states, 2 runs (6 atoms, 9×9×9 k-mesh, 16×16×16 k-mesh for the density of states): 24 to 40 s each on 4 vCPUs.", "Of these, the runs added for the analysis of the shells (methods run: r²SCAN) used 2.7 vCPU-minutes.", "Of these, the runs added for the analysis of the Fermi level (methods run: r²SCAN) used 96 vCPU-seconds.", "A calculation may also rest on runs that weren't added for it."]}}